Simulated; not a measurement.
{"formula": "LaNiO3", "space_group": "Pnma", "property": "surface energy and work function", "of": {"face": "(0 0 1)", "termination": "2 O, with O at 0.96 Å beneath it as cut"}, "method": {"name": "r²SCAN on a slab", "program": "dft", "known_error": "In our r²SCAN tests on four faces of Fe and Ni, work functions were 0.25 to 1.0 eV too low, and Fe's mean surface energy matched measurement; other magnets' are untested."}, "notes": ["The slab was started in the crystal's magnetic order, and no other was tried at the face.", "The surface stress is rough: in our test on one face of a metal, it went from 0.8 to 1.9 N/m with the mesh and the thickness.", "The moments are sizes, for each element's outermost atoms, however deep those lie. Each is within a sphere whose radius is about 0.4 of its atom's shortest bond, so a change in that bond at the face changes the value by that alone.", "The cut parts a slightly buckled plane of atoms, and a face that ends in the whole plane can have very different values.", "The cut breaks 24.3 La–O (2.42 to 3.01 Å) and 9.7 Ni–O (1.94 Å) bonds per nm², besides 4.9 La–O (3.05 Å) contacts, for the two new faces together.", "The slab's atoms weren't shaken in DFT, so any distortion that orders the orbitals at the face may have been missed. In our tests with a U on six faces whose ions have a choice of orbitals, shaking lowered two surface energies, by 12 and 23%.", "The slab is bare and stoichiometric. A learned potential (PET-OMat) chose its cut and starting positions, from which r²SCAN relaxed it. A reconstruction may have been missed, and no other thickness was tried.", "The remaining notes are on the crystal's structure and ground state.", "Without a U, r²SCAN can turn an insulating oxide or halide with moments into a metal.", "r²SCAN can give a metal moments that are too large, or that the real one lacks, and can choose the wrong order."], "caution": "Some of these results are doubtful; see the notes after them.", "structure": {"cell": {"a": 5.393, "b": 7.643, "c": 5.472}, "sites": [["La", "4c", 0.0124, 0.25, 0.4969], ["Ni", "4a", 0, 0, 0], ["O", "4c", 0.4975, 0.25, 0.5606], ["O", "8d", 0.2353, 0.5328, 0.7356]], "relaxed_in": "r²SCAN", "starting_structure": "a calculated one from the Alexandria database", "slab": {"atoms": 40, "thickness_A": 10.9, "surface_cell": {"a": 5.39, "b": 7.64, "gamma": 90.0}}}, "values": {"surface_energy_J_per_m2": 1.4, "work_function_eV": 5.66, "tensile_surface_stress_averaged_over_directions_N_per_m": 0.9, "outer_atoms_move_out_from_slab_middle_A": {"O": -0.3}, "moment_within_spheres_of_topmost_atoms_μB": {"Ni": 0.86}, "their_moment_within_spheres_in_the_crystal_μB": {"Ni": 0.98}}, "ground_state": {"method": "r²SCAN", "program": "dft", "energy_above_hull_meV_per_atom": 0, "magnetic_order": "ferromagnetic"}, "notes_on_the_results": {"notes": ["In r²SCAN+U (U = 2.4 eV on Ni) the crystal is a metal. Here it's relaxed and cut without the U, which our slabs keep only for closed shells, or for magnets with a clear gap. The slab's d or f electrons may still have settled in other orbitals than the crystal's, which isn't checked directly."]}, "run_times": {"this_property": ["The learned potential PET-OMat, first guess at the structure, which DFT may not use (20 atoms): 13 s on 4 vCPUs (AMD EPYC).", "The learned potential PET-OMat, screening and relaxations of candidate slabs, 5 runs: from 81 s (at most 96 atoms, 1 face) to 4.9 min (at most 96 atoms, 11 faces) on 16 vCPUs (AMD EPYC), summing to 12 min.", "r²SCAN relaxation in a fixed cell, 4 runs (spin-polarised, cell with vacuum): from 1.9 min (40 atoms, 35 k-points, 6 steps) to 9.6 min (80 atoms, 28 k-points, 7 steps) on 16 vCPUs (Intel Xeon), summing to 17 min.", "r²SCAN single point, 8 runs (spin-polarised): from 71 s (20 atoms, 1,040 k-points) to 15 min (80 atoms, 55 k-points, cell with vacuum) on 16 vCPUs, summing to 33 min.", "Together these used 17 vCPU-hours.", "These runs were for 4 cuts of its faces together."]}}